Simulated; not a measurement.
{"formula": "Hf2Ni12P7", "space_group": "P-6", "property": "Bader charges", "method": {"name": "r²SCAN, with Bader's analysis of the density", "program": "our DFT code", "known_error": "In our tests on over 100 crystals, our DFT code's and VASP's mean charges of an element differed by 0.01 e in the median, and by about 0.3 e at most, in perchlorates, where our DFT code's match a calculation with all the electrons."}, "notes": ["Sites are numbered by element in the order of the structure's list, and are given only where an element's atoms differ by 0.05 e or more.", "A Bader charge is not an oxidation state: in a salt it's usually smaller, and in an alloy it also counts how the atoms share the space.", "Our own script averages the atoms' charges, and gives any maximum of the density on a bond between two like atoms of a non-metal or metalloid to those atoms.", "Electrons between the atoms, as in an electride, count as an atom's unless the density has a maximum there.", "The values leave out spin–orbit coupling."], "structure": {"cell": {"a": 8.929, "c": 3.55}, "sites": [["Hf", "1a", 0, 0, 0], ["Hf", "1d", "1/3", "2/3", 0.5], ["Ni", "3j", 0.1018, 0.3966, 0], ["Ni", "3j", 0.3896, 0.2139, 0], ["Ni", "3k", 0.0543, 0.7704, 0.5], ["Ni", "3k", 0.5385, 0.1134, 0.5], ["P", "1e", "2/3", "1/3", 0], ["P", "3j", 0.0798, 0.6272, 0], ["P", "3k", 0.2555, 0.0426, 0.5]], "relaxed_in": "r²SCAN", "starting_structure": "a calculated one from the Materials Cloud three-dimensional crystals database, as copied in the data set Massive Atomic Diversity"}, "values": {"mean_charges_e": {"Hf": 1.79, "Ni": 0.1, "P": -0.68}, "charges_of_unlike_sites_e": {"Ni1": 0.0, "Ni2": 0.08, "Ni3": 0.0, "Ni4": 0.32, "P1": -0.42, "P2": -0.71, "P3": -0.74}, "mean_basin_volumes_Å3": {"Hf": 12.8, "Ni": 10.2, "P": 13.9}}, "ground_state": {"method": "r²SCAN", "program": "our DFT code", "energy_above_hull_meV_per_atom": 0, "magnetic_order": "none"}, "run_times": {"this_property": ["Our DFT code, r²SCAN single point with Bader charges (21 atoms, 504 k-points): 51 s on 16 vCPUs (AMD EPYC)."]}}